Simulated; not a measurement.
{"formula": "K3NbSe4", "space_group": "Pnma", "property": "point defect", "of": {"defect": "Tm on K's site", "site": ["K", "8d", 0.0562, 0.5457, 0.2923]}, "method": {"name": "r²SCAN+rVV10 supercell at one k-point, searched from several starting structures in PBEsol, corrected for its size, and set against HSE06's band edges, with the 4f electrons of Tm held in the core, as many as Tm³⁺ has", "program": "VASP 6.6.1, with our DFT code for the band edges and the permittivity, our DFT code for the search for higher spins, and pydefect 0.10.1 for the correction", "known_error": "This sort of defect wasn't checked systematically, but donors' levels deeper than 0.1 eV were 0.4 eV from measured ones on average, and anion vacancies' 0.6 eV; any level at which the 4f shell of Tm gains or loses an electron is missing, and so is any charge that needs one; formation energies were 0.5 eV off for Schottky and Frenkel pairs, nearly all in halides, and a like calculation of neutral oxygen vacancies was 0.8 eV off."}, "notes": ["Charges from +2 to 0 were calculated, in a supercell of 64 atoms whose images lie 13.6 Å apart. There, at one mean-value k-point, away from Γ, VASP relaxed twelve defect structures with PBEsol, and then, with r²SCAN+rVV10, the best at each charge that the defect held. A relaxation stops, often at its first step in the second functional, once it is predicted to gain under 4 meV more in the first or 8 meV in the second, and that gain is counted. One that runs out of steps may have up to 50 meV left. The size correction (after Kumagai and Oba) uses a static permittivity of 6.9 to 10.8 by axis. Of two sites it is on the one that is lowest at a charge of +2, by 0.72 eV in PBEsol. Its other charges were started only there, and on another site its levels may differ.", "The competing phases have Tm only as trivalent, so a real phase with another valence could raise the defect's least cost.", "The remaining notes are on the crystal's structure and ground state.", "The gap in r²SCAN+rVV10 is typically 20 to 30% too narrow, by our tests."], "caution": "Some of these results are doubtful; see the notes after them.", "structure": {"cell": {"a": 9.597, "b": 11.005, "c": 9.659}, "sites": [["K", "4c", 0.1298, 0.25, 0.0886], ["K", "8d", 0.0562, 0.5457, 0.2923], ["Nb", "4c", 0.2122, 0.25, 0.5156], ["Se", "4c", 0.19, 0.25, 0.7624], ["Se", "4c", 0.4824, 0.25, 0.0848], ["Se", "8d", 0.1657, 0.5698, 0.9479]], "relaxed_in": "r²SCAN+rVV10", "starting_structure": "a calculated one from the Materials Project"}, "values": {"host_band_gap_eV": 2.66, "stable_charges": [2, 1, 0], "further_charges_may_be_stable": true, "transition_levels": [{"charges": "+2/+1", "above_valence_band_eV": 1.1, "below_conduction_band_eV": 1.56}, {"charges": "+1/0", "above_valence_band_eV": 2.0, "below_conduction_band_eV": 0.66}], "formation_energy_with_fermi_level_at_valence_band_top_eV": {"+2": -0.43, "+1": 0.67, "0": 2.67}, "formation_energy_with_fermi_level_in_mid_gap_eV": 2.0, "growth_for_these_energies": {"favours_the_defect": "most", "chemical_potentials_from_elements_at_0_K_eV": {"Tm": -3.52, "K": -1.03}, "in_equilibrium_with": ["solid K₂Se from the Materials Project", "solid KNb₆Se₈ from the Materials Project", "solid KTmSe₂ (structure by analogy)"]}, "unpaired_electrons_outside_4f_shells": {"+2": 0, "+1": 1, "0": null}, "capture_of_a_carrier": {"charge_before": 2, "captures": "electron", "zero_phonon_line_eV": 1.56, "relaxation_energy_eV": 0.52, "mean_phonon_energy_meV": 11, "huang_rhys_factor": null, "classical_barrier_to_nonradiative_capture_eV": null, "emission_peak_if_radiative_eV": 1.04, "emission_width_at_300_K_eV": 0.39}}, "ground_state": {"method": "r²SCAN+rVV10", "program": "our DFT code", "energy_above_hull_meV_per_atom": 0, "magnetic_order": "none"}, "notes_on_the_results": {"notes": ["Aligned by the mean electrostatic potential, HSE06's valence-band top lies 0.25 eV below r²SCAN+rVV10's, and its conduction-band bottom 0.29 eV above r²SCAN+rVV10's, whose gap is 2.12 eV with the supercell's settings. Unless it is said below, a deep level stays put while those edges move, so its depth changes by that edge's shift.", "At a charge of +2, it has 7 Se at 2.89 to 3.40 Å and 1 Nb at 3.69 Å, where K had 7 Se at 3.30 to 3.63 Å, 1 K at 3.87 Å and 1 Nb at 3.89 Å (of which 1 K is now 4.15 Å away), and 3 Se atoms have moved 0.6 to 0.8 Å towards the defect's site. At a charge of +1, with one unpaired electron and 66% of the atoms' spin on two Nb, it has 6 Se at 2.81 to 2.96 Å and 1 Nb at 3.72 Å, where K had 7 Se at 3.30 to 3.63 Å, 1 K at 3.87 Å and 1 Nb at 3.89 Å (of which 1 K is now 4.26 Å away and 1 Se is now 4.31 Å away), and lies 0.7 Å off the site, and one Se atom has moved 1.2 Å towards the defect's site. At a charge of 0, with two unpaired electrons and 67% of the atoms' spin on two Nb, it has 6 Se at 2.80 to 2.95 Å and 1 Nb at 3.71 Å, where K had 7 Se at 3.30 to 3.63 Å, 1 K at 3.87 Å and 1 Nb at 3.89 Å (of which 1 K is now 4.30 Å away and 1 Se is now 4.28 Å away), and lies 0.7 Å off the site, and one Se atom has moved 1.1 Å towards the defect's site.", "Where a closed shell's last filled and first empty orbitals lay close in energy and were at least partly localised, our DFT code relaxed it in r²SCAN+rVV10 both without spin and as a triplet. For the charge of 0, where they lay 0.27 eV apart, the triplet was then relaxed in VASP too, and there it lies 0.08 eV lower than the closed shell, and so takes its place. So the spin at 0 is unsure in r²SCAN+rVV10. No state with opposed spins and no net moment was sought.", "At a charge of +2 the defect can capture an electron from the conduction-band bottom, which frees 1.56 eV. The atoms then move, by 11.8 amu^½ Å in mass-weighted distance, and give 0.52 eV to phonons, so the emission peaks at 1.04 eV. Of that relaxation, 0.18 eV is the correction for the cell's size, mostly for the ions' polarisation beyond it. The motion and its forces are only those within the cell. By the forces that set off that motion, the phonons' mean energy is 11 meV. That makes the band 0.18 eV wide at half its height in the cold, and 0.39 eV at 300 K. The classical barrier to capture and the Huang–Rhys factor are too sensitive to the small forces that were left on the initial structure to be given. Any error in HSE06's gap passes into these energies. Stiff modes rule the phonons' mean energy, so a Huang–Rhys factor made from it would be a lower bound. This isn't the light of a transition within Tm's own d or f shells, which wasn't calculated. In our tests in GaN, this method's emission peaks were 0.15 to 0.9 eV too low.", "The 4f electrons of Tm are held in the core, so any band edge, level or trapping that they would bring is left out. No run was made at a negative charge, since the search stops where PBEsol shows no level of the defect's own for more electrons, so such a state isn't ruled out.", "With the Fermi level less than 0.22 eV above the valence-band top its energy is below zero, so it would form until it had pushed the Fermi level back.", "Each charge's spin was chosen at a k-point that splits degenerate levels, and in PBEsol unless another came close there or a triplet was run as above, so a higher one may be the true one. Only the nearest neighbours are listed, so longer bonds may be left out. HSE06 often makes so wide a gap too narrow, by a few tenths of an eV or, in the widest, by over 2 eV, so levels may lie further from one edge or both than is given, and one just inside the true gap may be missed. The edges' error also passes into the formation energies of charged states, and of those with a shallow or localised carrier."]}, "run_times": {"this_property": ["Our DFT code, r²SCAN single point (32 atoms, 8 k-points): 24 s on 4 vCPUs (AMD EPYC).", "Our DFT code, r²SCAN single point (32 atoms, 36 k-points): 13 s on 16 vCPUs (AMD EPYC).", "Our DFT code, r²SCAN single point with band energies, 2 runs (32 atoms): 9 s (3×3×3 k-mesh, bands at 4 k-points) and 27 s (8 k-points, bands at 46 k-points) on 16 vCPUs (AMD EPYC).", "Our DFT code, r²SCAN single point with band energies (32 atoms, 8 k-points, bands at 4 k-points): 27 s on 4 vCPUs (AMD EPYC).", "Our DFT code, HSE06 single point (32 atoms, 4 k-points): 3.0 min on 32 vCPUs (Intel Xeon).", "Our DFT code, r²SCAN DFPT Γ-point phonons, permittivity and Born charges with their ground state (32 atoms, 3×3×3 k-mesh, further k-points of its own for the field's response): 7.2 min on 16 vCPUs (Intel Xeon).", "pydefect, finite-size charge corrections, 11 runs: 2 to 3 s each on 4 vCPUs (AMD EPYC), summing to 30 s.", "Our DFT code, r²SCAN+rVV10 relaxation of a supercell's atoms, to compare its spins (64 atoms, 1 k-point, 3 steps): 7.8 min on 4 vCPUs (Intel Xeon).", "Our DFT code, r²SCAN+rVV10 relaxation of a supercell's atoms, to compare its spins (64 atoms, 1 k-point, spin-polarised, 5 steps): 6.9 min on 16 vCPUs (Intel Xeon).", "Its runs, timed or not, include those on the perfect crystal, and any on an element, but not those behind its hull of competing phases."]}}